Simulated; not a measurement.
{"formula": "Pb2YSbO6", "space_group": "C2/c", "property": "electronic permittivity and Born charges", "method": {"name": "HSE06 perturbation theory, with the ions held, on the structure from r²SCAN", "program": "dft", "known_error": "In our tests of HSE06 on 19 crystals without moments, the electronic permittivity was typically 2% from the measured one, and at worst 35% too low."}, "notes": ["Those differ slightly, which adds to the error of any difference between the runs, and can by itself fail a check.", "The indices and the reflectance, at normal incidence, hold well below the gap and above the vibrations, and the polarisability is by Clausius and Mossotti's relation. A single permittivity is a mean over directions, and the single index and the reflectance follow from the mean electronic permittivity. The principal indices are listed lowest first, and the birefringence is their spread.", "Tensors have x along a and y in the plane of a and b, and a Born tensor is that of the atom at its site's listed position, with a row for each direction of the field. An element's sites are numbered in the structure's order.", "The structure's stability wasn't tested in HSE06.", "The values leave out spin–orbit coupling.", "The remaining notes are on the crystal's structure and ground state.", "The gap in r²SCAN is typically 20 to 30% too narrow, by our tests.", "With spin–orbit coupling a gap in r²SCAN is usually too narrow, so it needn't be nearer the real one than the gap without."], "caution": "Some of these results are doubtful; see the notes after them.", "structure": {"cell": {"a": 10.228, "b": 5.858, "c": 10.189, "beta": 108.61}, "sites": [["Pb", "8f", 0.1325, 0.2134, 0.6274], ["Y", "4e", 0, 0.2531, 0.25], ["Sb", "4c", 0.25, 0.25, 0], ["O", "8f", 0.1006, 0.204, 0.085], ["O", "8f", 0.149, 0.0363, 0.85], ["O", "8f", 0.157, 0.4853, 0.3844]], "relaxed_in": "r²SCAN", "starting_structure": "a measured one from the Crystallography Open Database"}, "values": {"electronic_permittivity": 4.85, "refractive_index": 2.2, "principal_refractive_indices": [2.193, 2.201, 2.213], "birefringence": 0.021, "reflectance_below_the_gap": 0.141, "electronic_polarisability_Å3_per_formula_unit": 19.4, "electronic_permittivity_tensor": [[4.81, 0, 0], [0, 4.85, 0], [0, 0, 4.9]], "born_charges_e": [{"site": "Pb", "mean": 3.37, "tensor": [[3.28, 0.15, 0.08], [0.17, 3.36, -0.15], [0.02, -0.07, 3.48]]}, {"site": "Y", "mean": 4.21, "tensor": [[4.42, 0, 0.14], [0, 4.06, 0], [0.18, 0, 4.16]]}, {"site": "Sb", "mean": 4.98, "tensor": [[4.67, 0.46, -0.39], [0.59, 5.11, -0.14], [0.06, 0.25, 5.16]]}, {"site": "O1", "mean": -2.65, "tensor": [[-2.89, 0.04, 0.29], [-0.12, -2.47, 0.08], [0.23, 0.17, -2.6]]}, {"site": "O2", "mean": -2.63, "tensor": [[-2.21, -0.28, -0.04], [-0.24, -2.61, -0.2], [-0.13, -0.16, -3.08]]}, {"site": "O3", "mean": -2.68, "tensor": [[-2.72, -0.05, -0.21], [-0.15, -2.86, -0.37], [-0.24, -0.44, -2.46]]}]}, "ground_state": {"method": "r²SCAN", "program": "dft", "energy_above_hull_meV_per_atom": 12, "magnetic_order": "none"}, "notes_on_the_results": {"notes": ["The field's k-mesh was a little too coarse. So HSE06's response is corrected by two thirds of the change that r²SCAN shows from that mesh to a converged one, since HSE06's electronic permittivity changed by about that share in our tests. Uncorrected, the mean electronic permittivity is 4.80."]}, "run_times": {"this_property": ["HSE06 single point (20 atoms, 15 k-points): 16 s on 16 vCPUs (AMD EPYC).", "HSE06 DFPT permittivity and Born charges with their ground state (20 atoms, 15 k-points): 13 min on 16 vCPUs (AMD EPYC).", "r²SCAN DFPT permittivity and Born charges with their ground state (20 atoms, 15 k-points): 65 s on 16 vCPUs (AMD EPYC).", "r²SCAN DFPT permittivity and Born charges with their ground state (20 atoms, 32 k-points, further k-points of its own for the field's response): 20 s on 16 vCPUs (AMD EPYC).", "Together these used 4.0 vCPU-hours."]}}